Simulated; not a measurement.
{"formula": "Sc3MgPt2", "space_group": "P4/mmm", "property": "orbital make-up of the electronic states", "method": {"name": "r²SCAN, with Löwdin's projections of the states", "program": "our DFT code", "known_error": "In our tests on 61 crystals, our DFT code and VASP agreed within 0.05 eV on a centre and 1 point on a share nine times in ten, but another choice of orbitals often changes a share by 10 to 60% of itself, and typically moves a centre by 0.1 eV, or by 0.3 for an early metal's d and 0.7 for a metal's p."}, "notes": ["Our DFT code projects the states on free atoms' orbitals, made orthogonal by Löwdin's method, and our own script averages over energy, so counts and shares are approximate.", "A shell's centre is the mean energy of the middle 80% of its filled states, over all its element's atoms, and its marks are the means around their 10% and 90% points. Its count includes its share of the bonds, so a formally empty shell has one too.", "Energies are from the Fermi level, and states are counted down to −12 eV, or −17 for Sc 3d. A shell may have gaps between its marks, so its centre is a mean and needn't be a level. Weight in a distant band can pull a mark far out, and the centre too.", "Densities of states are of both spins, and are converged to about 5%, except beside narrow peaks and in dips. Those at the Fermi level are averaged over about 0.1 eV, so beside a steep edge they take in its tail.", "The rest of the states lies in shells that aren't named, such as most elements' outer s, or in no orbital, as between the atoms. Most metals' empty p shells aren't projected on, so their neighbours' counts and shares take in part of that weight.", "The d shell of Sc is wide enough to take in part of the neighbours' states, so its weight in the filled states and at the Fermi level can be too high.", "These states are calculated without spin–orbit coupling, which would split Pt 5d."], "values": {"filled_shells": {"Sc 3d": {"electrons_per_atom": 1.9, "centre_eV": -2.34, "lower_mark_eV": -4.9, "upper_mark_eV": -0.3}, "Pt 5d": {"electrons_per_atom": 9.0, "centre_eV": -3.85, "lower_mark_eV": -4.9, "upper_mark_eV": -2.5}}, "states_at_the_fermi_level_per_eV_per_atom": 0.56, "mean_states_per_eV_per_atom_in_ranges_from_the_fermi_level": {"−1.5 to 0 eV": 0.53, "−0.3 to 0 eV": 0.57, "0 to 0.3 eV": 0.64, "0 to 1.5 eV": 1.14}, "shares_at_the_fermi_level_percent": {"Sc 3d": 59, "Pt 5d": 12, "the rest": 29}, "states_at_the_fermi_level_per_eV_per_atom_of_its_element": {"Sc 3d": 0.66, "Pt 5d": 0.2}}, "structure": {"cell": {"a": 3.391, "c": 10.036}, "sites": [["Sc", "1a", 0, 0, 0], ["Sc", "2g", 0, 0, 0.3071], ["Mg", "1d", 0.5, 0.5, 0.5], ["Pt", "2h", 0.5, 0.5, 0.1595]], "relaxed_in": "r²SCAN", "starting_structure": "a calculated one from the Alexandria database"}, "ground_state": {"method": "r²SCAN", "program": "our DFT code", "energy_above_hull_meV_per_atom": 90, "magnetic_order": "none"}, "notes_on_the_results": {"notes": ["Within 1.5 eV of the Fermi level the density of states, per eV and atom and averaged over about 0.1 eV, is highest (1.94) at +1.25 eV. Within 1.5 eV of the Fermi level it is lowest (0.36) at the lower end of that range.", "The remaining notes are on the crystal's structure and ground state.", "Another structure of this formula, one from Alexandria in space group Pmc2_1, lies 73 meV per atom below the crystal."]}, "run_times": {"this_property": ["Our DFT code, r²SCAN single point with density of states (6 atoms, 484 k-points, 2,527-point k-mesh for the density of states): 43 s on 4 vCPUs (Intel Xeon)."]}}